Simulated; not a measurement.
{"formula": "Ca2MgSn3Te6", "space_group": "C2/m", "property": "spin–orbit splittings at the band edges", "method": {"name": "r²SCAN with spin–orbit coupling", "program": "dft", "known_error": "In our tests on 11 semiconductors with no atom heavier than tellurium, r²SCAN's split-off energies were typically 5% under the measured ones (in Carrier and Wei, arXiv:cond-mat/0403409), while its gaps are usually too narrow, and its spin splittings have had only one test against measurement (Sakano et al., arXiv:1205.3005)."}, "notes": ["The bands, and so the gap, were made self-consistent with spin–orbit coupling, with no atom moved.", "The crystal has an inversion, which with time reversal keeps every level twofold, so no band's spins are split.", "Coordinates of k are in the reciprocal axes of the conventional cell.", "The remaining notes are on the crystal's structure and ground state.", "Without spin–orbit coupling, a narrow gap in r²SCAN+rVV10 of a compound of Sb, Te, Hg or Tl can be too wide as well as too narrow."], "structure": {"cell": {"a": 19.424, "b": 4.456, "c": 8.95, "beta": 103.52}, "sites": [["Ca", "4i", 0.3347, 0, 0.6676], ["Mg", "2a", 0, 0, 0], ["Sn", "2c", 0, 0, 0.5], ["Sn", "4i", 0.3343, 0, 0.164], ["Te", "4i", 0.1578, 0, 0.0803], ["Te", "4i", 0.1671, 0, 0.5829], ["Te", "4i", 0.4977, 0, 0.2364]], "relaxed_in": "r²SCAN+rVV10", "starting_structure": "a calculated one from the Alexandria database"}, "values": {"r²SCAN_gap_without_the_coupling_eV": 0.66, "r²SCAN_gap_with_the_coupling_eV": 0.58, "valence_top_at": "zone-boundary point k = (1, 0, −0.5)", "conduction_bottom_at": "near k = (0.04, 0.46, −0.5)", "valence_spin_splitting_meV": 0, "valence_spin_splitting_coefficient_α_eV_Å": 0, "conduction_spin_splitting_meV": 0, "conduction_spin_splitting_coefficient_α_eV_Å": 0}, "ground_state": {"method": "r²SCAN+rVV10", "program": "dft", "energy_above_hull_meV_per_atom": 62, "magnetic_order": "none"}, "notes_on_the_results": {"notes": ["Without the coupling, neither edge is a threefold level that lies clear of the other bands, so no split-off energy is given."]}, "run_times": {"this_property": ["r²SCAN single point, 2 runs (12 atoms): 11 s (24 k-points) and 25 s (120 k-points) on 4 vCPUs (AMD EPYC).", "r²SCAN single point with band energies, 2 runs (12 atoms, 80 k-points): 14 s (bands at 39 k-points) and 16 s (bands at 88 k-points) on 16 vCPUs (AMD EPYC).", "r²SCAN single point with band energies (12 atoms, 80 k-points, bands at 15 k-points): 22 s on 4 vCPUs (AMD EPYC).", "r²SCAN+SOC single point with band energies (12 atoms, 36 k-points, with a search for the band edges over many further k-points): 26 s on 16 vCPUs (AMD EPYC).", "Together these used 19 vCPU-minutes."]}}